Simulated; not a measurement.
{"formula": "Cd8Te7Se", "space_group": "F-43m", "property": "core-level binding energy in X-ray photoemission", "of": {"line": "Cd 3d5/2"}, "method": {"name": "HSE06 without the valence electrons' spin–orbit coupling, with a core electron taken out of one atom in a supercell of 64 atoms, and the valence electrons relaxed (ΔSCF)", "program": "dft", "known_error": "In our tests without moments, this calculation in HSE06 put 15 measured lines of elements past Ti too low by 0.4 to 2.8 eV, so only differences between one element's crystals should be set against measurements."}, "notes": ["The hole leaves the supercell charged. The DFT code adds 0.21 eV for its periodic images, with the electrons' permittivity of 7.4 that it gives in r²SCAN.", "Counted from the valence band's top, an energy tells as much of that top as of the atom's charge, and a spectrum that is counted from the Fermi level would lie higher.", "If the valence band's top is mainly of the p states of Te, spin–orbit coupling would raise it, and the energy with it, by tenths of an eV.", "The sites of Cd are numbered as the structure lists them, and a value without a site is the mean over its atoms.", "The energies are the calculation's own, with no measured line to set their scale. In the supercell, the DFT code's search for a lower state of the electrons was off. Satellites, vibrations and surfaces are left out.", "The remaining notes are on the crystal's structure and ground state.", "Without spin–orbit coupling, a narrow gap in r²SCAN+rVV10 of a compound of Sb, Te, Hg or Tl can be too wide as well as too narrow.", "With spin–orbit coupling a gap in r²SCAN+rVV10 is usually too narrow, so it needn't be nearer the real one than the gap without."], "caution": "The crystal's structure or ground state is in some doubt; see the notes after the results.", "structure": {"cell": {"a": 12.931}, "sites": [["Cd", "16e", 0.1254, 0.1254, 0.1254], ["Cd", "16e", 0.6201, 0.6201, 0.6201], ["Te", "4a", 0, 0, 0], ["Te", "24g", 0.5011, 0.25, 0.25], ["Se", "4b", 0.5, 0.5, 0.5]], "relaxed_in": "r²SCAN+rVV10", "starting_structure": "an ordered model of a disordered alloy, made by putting other elements into a structure from the Materials Project or the Crystallography Open Database and relaxing it with the learned potential PET-OMat"}, "values": {"binding_energy_from_the_valence_band_top_eV": 402.11, "binding_energy_from_the_valence_band_top_by_site_eV": {"Cd1": 402.05, "Cd2": 402.18}, "counted_from": "the valence band's top"}, "ground_state": {"method": "r²SCAN+rVV10", "program": "dft", "energy_above_hull_meV_per_atom": 7, "magnetic_order": "none"}, "notes_on_the_results": {"notes": ["The same calculation in plain r²SCAN gives a mean of 404.62 eV. Part of that difference is the core's own, and alike in all of the element's crystals.", "The remaining notes are on the crystal's structure and ground state.", "The ground state's band edges weren't searched for again with spin–orbit coupling, so its gap with that may be too wide."]}, "run_times": {"this_property": ["HSE06 single point (16 atoms, 16 k-points): 26 s on 16 vCPUs (AMD EPYC).", "r²SCAN DFPT permittivity and Born charges with their ground state (16 atoms, 4×4×4 k-mesh, 6×6×6 k-mesh for the density and further k-points of its own for the field's response): 2.4 min on 16 vCPUs (AMD EPYC).", "pydefect, image-charge correction: 2 s on 4 vCPUs (AMD EPYC).", "HSE06 ΔSCF core-level binding energy from a ground state and a spin-polarised core-hole run, 2 runs (64 atoms, 4 k-points): 50 to 64 min each on 32 vCPUs (Intel Xeon).", "r²SCAN+rVV10 single point (16 atoms, 16 k-points): 8 s on 4 vCPUs (AMD EPYC).", "r²SCAN single point (16 atoms, 16 k-points): 22 s on 4 vCPUs (Intel Xeon).", "r²SCAN ΔSCF core-level binding energy from a ground state and a spin-polarised core-hole run, 2 runs (64 atoms, 4 k-points): 2.3 to 2.6 min each on 16 vCPUs (AMD EPYC).", "Together these used 63 vCPU-hours."]}}